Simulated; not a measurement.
{"material": "amorphous SiO₂/largely crystalline HfO₂ with an oxide layer of 75% Tm and 25% Po", "family": "dipole layers between amorphous silica and largely crystalline hafnia", "design": {"dopant": "Po", "codopant": "Tm", "share": 75}, "added_cations_1e14_per_cm2": {"Po": 1.81, "Tm": 5.44}, "method": "Learned potentials made this structure. NEP89 quenched the two films, and PET-MAD relaxed them, and then, with every mass set to 25 u, melted the middle of the stack at 5000 K, held it at 3200 K for 4.5 ps, cooled it to 1400 K in 9 ps and then to 100 K, and relaxed it. r²SCAN in our DFT code at 500 eV (PAW, Γ point, dipole correction) then relaxed it for up to 12 steps, towards 0.12 eV/Å. Atoms tagged 0 stayed where the potentials put them, and those tagged 2 moved as one body. The undoped stacks' and crystalline oxides' values were calculated beforehand in our DFT code, with the same PAW files. A threshold shift is the vacuum step of a blank, which is the same stack with a layer of HfO₂, less this stack's. The learned potential is poor for open 4f shells, so it melted Lu in place of Tm, and only the DFT relaxation tells the two apart. There Tm is trivalent, with its 4f electrons held in the core, so their levels are left out of the gap.", "check_against_measurements": "This method missed its check: for six elements, differences between mean shifts were 0.32 V off, where 0.25 was allowed and predicting no change gives 0.44. That supports a large change's direction, and not its size. The other quantities are unchecked. No measured shift was compared for Po. No measured shift was compared for Tm.", "limits": "There is no silicon channel, gate metal or fixed charge, and the layer was put at the interface by hand. The potentials have no explicit long-range electrostatics. PET-MAD's energies favour large dipoles more than r²SCAN's do, so it probably exaggerates differences between layers. The slab's free faces can set its gap. The melt's height is fixed by an assumed volume for each oxide, which the added thickness mostly repeats.", "note": "This is one small glass. Its step scatters from glass to glass by 0.6 to 1.2 V, depending on the layer, so only the mean of many is a prediction. A state's shares are as our DFT code divides it among the atoms, and another division would give other shares.", "caution": "Some of these results are doubtful; see the notes after them.", "zero_of_the_shifts": "The blank only adds HfO₂ to HfO₂, which should shift nothing, yet its vacuum step lies 0.26 ± 0.05 V from that of the stack with no layer, for an unknown cause. So the zero of these shifts is unsure by about that much, and those from the blank were mostly more negative than the measured ones.", "threshold_shift_of_all_cells_V": {"mean": -0.529, "standard_error": 0.073, "cells": 125, "mean_from_the_stack_with_no_layer": -0.262}, "r2SCAN": {"vacuum_step_hafnia_less_silica_eV": -1.498, "slab_gap_eV": 3.76, "highest_filled_state_shares": {"O": 0.95, "Si": 0.0, "Hf": 0.04, "Tm": 0.0, "Po": 0.0}, "lowest_empty_state_shares": {"O": 0.49, "Si": 0.03, "Hf": 0.02, "Tm": 0.04, "Po": 0.42}, "threshold_shift_V": 0.037, "largest_force_left_eV_per_angstrom": 0.403, "dopants": {"Po": {"effective_coordination_number": 3.64, "oxygen_bond_angstrom": 2.068, "share_of_its_oxygens_on_Si": 0.62, "share_of_its_oxygens_on_Hf": 0.12}, "Tm": {"effective_coordination_number": 5.45, "oxygen_bond_angstrom": 2.242, "share_of_its_oxygens_on_Si": 0.48, "share_of_its_oxygens_on_Hf": 0.48}}, "Si_O_Si_bridges": 37, "oxygens_on_one_Si": 22, "O_O_bonds": 0}, "structure_from_the_learned_potentials": {"cell_angstrom": [10.5, 10.5, 29.0], "elements": "O Si O O O O O O O O O O O Si Si Si O O Si Si O O O O Si Si O Si Si O Si O Si O O O O Si O Si Si O O O Si O O O O O Si O O O O O O O Si O Si O Si O O Si Si Si Si O O O Hf O O Hf Hf O O O O O O O O O O O O Hf O O O Hf O Hf O O O O O O Hf O Hf O O Hf Hf Hf O O Hf O O O Hf Hf O O O O Hf O Hf Hf O Hf O Hf O Hf O O Hf Hf O O O Hf O O O Hf Tm Tm O O O O O Tm O O O Tm Tm O O Po O Po O O Tm", "tags": "011001110001000011001101111100011001001110000010100101100001111000110011111211222221112122211112112122211122112122221122112121221122211222111212111111111111111111111", "positions_angstrom": [[9.02, 7.674, 5.96], [5.428, 8.701, 16.401], [3.332, 7.354, 10.514], [6.569, 7.898, 8.57], [5.704, 0.952, 7.611], [9.005, 3.691, 18.373], [5.162, 4.931, 14.579], [2.46, 1.936, 9.426], [7.184, 9.766, 6.022], [5.627, 4.313, 5.394], [6.888, 3.154, 7.278], [9.711, 4.383, 10.008], [9.786, 10.264, 5.919], [10.114, 6.482, 6.298], [3.222, 9.884, 6.24], [6.782, 3.162, 5.65], [7.81, 2.149, 16.505], [1.751, 4.006, 18.263], [4.653, 4.762, 6.659], [9.652, 3.538, 5.934], [5.758, 6.065, 10.328], [1.354, 3.658, 11.265], [3.261, 10.345, 7.792], [5.821, 2.606, 9.665], [3.894, 3.932, 14.999], [2.425, 6.306, 9.668], [4.674, 9.383, 11.4], [9.106, 2.563, 15.641], [9.175, 4.836, 8.556], [6.327, 1.685, 5.16], [5.993, 0.391, 6.088], [6.994, 9.962, 10.1], [3.131, 8.863, 11.158], [0.166, 2.249, 5.793], [3.303, 5.57, 6.235], [0.126, 2.375, 16.286], [5.41, 5.811, 7.625], [2.508, 6.942, 6.652], [7.095, 9.336, 12.68], [5.461, 2.532, 11.234], [7.782, 8.748, 9.301], [2.224, 7.022, 8.244], [3.272, 8.268, 6.159], [9.987, 6.098, 7.89], [8.67, 9.215, 6.45], [1.891, 0.118, 5.618], [8.553, 7.856, 10.382], [4.352, 3.371, 7.496], [5.864, 1.106, 11.872], [10.084, 5.055, 5.488], [0.534, 0.724, 6.322], [1.024, 6.201, 10.449], [1.067, 7.062, 5.94], [2.356, 8.699, 12.547], [6.236, 3.708, 12.059], [8.748, 9.251, 8.072], [8.274, 3.358, 5.078], [9.363, 3.619, 7.517], [5.638, 2.512, 8.084], [3.882, 2.958, 11.345], [6.186, 10.019, 11.511], [1.169, 6.951, 15.658], [0.293, 4.902, 11.085], [4.597, 10.316, 5.52], [0.81, 0.624, 7.952], [6.348, 6.304, 8.825], [2.638, 3.278, 10.328], [3.752, 7.356, 19.343], [2.168, 0.381, 8.841], [7.698, 5.417, 8.82], [6.911, 6.287, 13.091], [2.976, 4.74, 9.592], [3.911, 0.621, 14.945], [5.711, 9.328, 17.928], [0.26, 8.977, 20.201], [1.983, 0.832, 23.489], [1.868, 10.424, 19.815], [7.234, 6.304, 20.047], [3.732, 7.231, 23.921], [3.732, 10.038, 23.861], [7.231, 10.04, 23.869], [7.234, 1.981, 23.92], [3.732, 4.788, 23.867], [0.205, 6.264, 19.767], [7.19, 3.724, 20.279], [5.142, 6.891, 18.631], [8.972, 4.835, 21.913], [0.228, 1.114, 20.303], [8.981, 7.556, 22.105], [8.982, 0.834, 23.491], [5.481, 10.083, 21.908], [4.035, 7.947, 16.135], [8.762, 6.41, 18.015], [7.159, 2.678, 18.347], [9.721, 9.205, 13.2], [1.983, 6.083, 23.494], [0.224, 3.819, 20.344], [9.818, 0.822, 18.061], [8.971, 10.084, 21.907], [2.295, 9.87, 10.124], [7.23, 4.791, 23.875], [5.481, 4.835, 21.912], [5.484, 0.833, 23.493], [3.858, 3.904, 16.637], [5.556, 5.096, 19.835], [3.675, 8.806, 20.055], [3.732, 1.979, 23.919], [0.233, 3.419, 22.393], [0.166, 2.578, 18.731], [1.882, 5.164, 19.863], [1.98, 4.83, 21.911], [3.716, 0.846, 19.88], [3.734, 8.668, 22.39], [1.983, 2.304, 22.102], [5.482, 7.556, 22.108], [1.98, 10.079, 21.906], [5.562, 0.017, 19.632], [8.934, 5.183, 19.746], [0.23, 10.038, 23.859], [0.233, 7.231, 23.919], [7.389, 1.027, 19.654], [9.085, 6.787, 14.523], [0.233, 8.668, 22.389], [6.062, 4.317, 18.071], [7.232, 3.424, 22.396], [9.09, 10.342, 19.74], [7.234, 7.232, 23.922], [3.733, 3.42, 22.393], [4.084, 2.476, 14.309], [1.089, 0.468, 16.66], [0.234, 1.979, 23.918], [8.981, 6.085, 23.496], [5.485, 2.306, 22.107], [7.104, 9.005, 20.205], [7.243, 7.718, 18.531], [5.483, 6.084, 23.497], [8.982, 2.308, 22.105], [0.231, 4.789, 23.864], [3.834, 3.699, 20.006], [3.599, 2.563, 18.259], [1.841, 1.499, 18.409], [1.982, 7.553, 22.104], [6.692, 7.621, 16.352], [7.232, 8.673, 22.393], [2.984, 6.182, 16.405], [8.619, 7.445, 12.393], [5.493, 9.953, 15.346], [8.968, 4.139, 15.197], [5.41, 1.644, 18.248], [1.539, 9.496, 17.954], [3.684, 6.177, 20.455], [7.39, 5.814, 15.242], [2.064, 10.402, 14.834], [9.077, 1.531, 14.306], [2.446, 6.857, 18.44], [0.129, 7.785, 18.234], [0.178, 5.313, 14.559], [10.222, 9.722, 15.727], [8.834, 8.946, 18.291], [8.489, 10.079, 14.576], [3.275, 1.15, 16.634], [5.258, 5.5, 12.267], [2.498, 4.761, 14.674], [10.186, 5.463, 12.471], [1.078, 8.654, 14.213]]}, "structure_after_r2SCAN": {"cell_angstrom": [10.5, 10.5, 29.0], "elements": "O Si O O O O O O O O O O O Si Si Si O O Si Si O O O O Si Si O Si Si O Si O Si O O O O Si O Si Si O O O Si O O O O O Si O O O O O O O Si O Si O Si O O Si Si Si Si O O O Hf O O Hf Hf O O O O O O O O O O O O Hf O O O Hf O Hf O O O O O O Hf O Hf O O Hf Hf Hf O O Hf O O O Hf Hf O O O O Hf O Hf Hf O Hf O Hf O Hf O O Hf Hf O O O Hf O O O Hf Tm Tm O O O O O Tm O O O Tm Tm O O Po O Po O O Tm", "tags": "011001110001000011001101111100011001001110000010100101100001111000110011111211222221112122211112112122211122112122221122112121221122211222111212111111111111111111111", "positions_angstrom": [[9.02, 7.674, 5.96], [4.822, 9.072, 15.867], [3.295, 7.345, 10.531], [6.569, 7.898, 8.57], [5.704, 0.952, 7.611], [8.441, 4.008, 17.804], [4.719, 5.237, 14.468], [2.42, 1.938, 9.413], [7.184, 9.766, 6.022], [5.627, 4.313, 5.394], [6.888, 3.154, 7.278], [9.707, 4.371, 9.999], [9.786, 10.264, 5.919], [10.114, 6.482, 6.298], [3.222, 9.884, 6.24], [6.782, 3.162, 5.65], [7.269, 2.286, 16.04], [1.168, 4.38, 17.757], [4.653, 4.762, 6.659], [9.652, 3.538, 5.934], [5.729, 6.073, 10.293], [1.318, 3.677, 11.28], [3.261, 10.345, 7.792], [5.853, 2.656, 9.655], [3.467, 4.191, 14.73], [2.385, 6.311, 9.671], [4.656, 9.434, 11.204], [8.568, 2.648, 15.157], [9.175, 4.836, 8.556], [6.327, 1.685, 5.16], [5.993, 0.391, 6.088], [7.006, 10.023, 10.033], [3.127, 8.888, 11.095], [0.166, 2.249, 5.793], [3.303, 5.57, 6.235], [-0.37, 2.758, 15.795], [5.41, 5.811, 7.625], [2.508, 6.942, 6.652], [6.973, 9.345, 12.59], [5.432, 2.588, 11.208], [7.768, 8.763, 9.283], [2.224, 7.022, 8.244], [3.272, 8.268, 6.159], [9.987, 6.098, 7.89], [8.67, 9.215, 6.45], [1.891, 0.118, 5.618], [8.518, 7.856, 10.353], [4.352, 3.371, 7.496], [5.82, 1.146, 11.812], [10.084, 5.055, 5.488], [0.534, 0.724, 6.322], [0.997, 6.21, 10.478], [1.067, 7.062, 5.94], [2.437, 8.81, 12.529], [6.115, 3.783, 12.073], [8.748, 9.251, 8.072], [8.274, 3.358, 5.078], [9.363, 3.619, 7.517], [5.638, 2.512, 8.084], [3.839, 2.938, 11.271], [6.136, 10.076, 11.402], [0.762, 7.096, 15.521], [0.247, 4.916, 11.099], [4.597, 10.316, 5.52], [0.81, 0.624, 7.952], [6.348, 6.304, 8.825], [2.579, 3.285, 10.308], [3.158, 7.696, 18.876], [2.168, 0.381, 8.841], [7.698, 5.417, 8.82], [6.608, 6.401, 13.049], [2.928, 4.746, 9.582], [3.349, 0.93, 14.435], [5.087, 9.664, 17.414], [-0.305, 9.354, 19.651], [1.397, 1.214, 22.93], [1.268, 10.785, 19.301], [6.613, 6.693, 19.5], [3.146, 7.613, 23.362], [3.146, 10.42, 23.302], [6.644, 10.422, 23.31], [6.648, 2.363, 23.36], [3.146, 5.17, 23.308], [-0.486, 6.63, 19.035], [6.588, 4.082, 19.711], [4.437, 7.167, 17.998], [8.386, 5.217, 21.354], [-0.391, 1.495, 19.746], [8.395, 7.938, 21.546], [8.395, 1.216, 22.932], [4.895, 10.465, 21.349], [3.418, 8.321, 15.581], [7.956, 6.625, 17.313], [6.604, 3.0, 17.792], [9.547, 9.117, 13.033], [1.396, 6.464, 22.934], [-0.39, 4.215, 19.787], [9.32, 1.093, 17.472], [8.385, 10.465, 21.348], [2.23, 9.852, 10.094], [6.644, 5.172, 23.316], [4.895, 5.216, 21.353], [4.897, 1.215, 22.934], [3.382, 4.138, 16.353], [4.98, 5.423, 19.259], [3.169, 9.152, 19.558], [3.146, 2.361, 23.36], [-0.353, 3.801, 21.834], [-0.402, 2.93, 18.196], [1.206, 5.587, 19.319], [1.394, 5.212, 21.352], [3.145, 1.191, 19.366], [3.148, 9.05, 21.831], [1.397, 2.686, 21.543], [4.896, 7.938, 21.549], [1.394, 10.461, 21.347], [5.018, 0.372, 19.124], [8.296, 5.537, 19.146], [-0.356, 10.42, 23.3], [-0.353, 7.613, 23.36], [6.868, 1.376, 19.108], [8.732, 6.842, 14.51], [-0.353, 9.05, 21.83], [5.716, 4.783, 17.436], [6.646, 3.806, 21.837], [8.535, 10.646, 19.172], [6.648, 7.614, 23.363], [3.147, 3.801, 21.834], [3.691, 2.798, 13.956], [0.601, 0.79, 16.17], [-0.352, 2.361, 23.359], [8.395, 6.467, 22.937], [4.898, 2.688, 21.548], [6.52, 9.378, 19.65], [6.633, 8.091, 17.978], [4.897, 6.466, 22.938], [8.396, 2.689, 21.546], [-0.355, 5.171, 23.305], [3.327, 4.041, 19.476], [3.03, 2.794, 17.865], [1.258, 1.841, 17.899], [1.396, 7.935, 21.545], [6.08, 7.997, 15.849], [6.646, 9.055, 21.834], [2.676, 6.428, 16.123], [8.444, 7.301, 12.341], [4.939, 10.294, 14.814], [8.367, 4.186, 14.66], [4.863, 1.993, 17.764], [1.131, 9.843, 17.482], [3.115, 6.512, 19.966], [6.988, 5.937, 15.325], [1.453, 10.833, 14.292], [8.727, 1.404, 14.046], [1.828, 7.256, 18.012], [-0.331, 8.168, 17.418], [-0.226, 5.315, 14.57], [9.967, 9.638, 15.556], [8.262, 9.207, 17.74], [8.221, 9.935, 14.338], [2.757, 1.388, 16.165], [5.086, 5.54, 12.172], [2.087, 5.016, 14.39], [10.027, 5.498, 12.43], [0.953, 8.767, 14.029]]}, "notes_on_the_results": {"known_limit": "Where our DFT code holds a lanthanide's 4f shell in the core, it uses pslibrary's PAW files with an added f projector. That projector was set by agreement with VASP, so a repeat in VASP isn't wholly independent. "}, "run_times": ["melt and quench of 2 cells with the learned potential PET-MAD, 64 runs (165 atoms): 2,279 to 7,648 s each on 4 vCPUs (AMD EPYC, Intel Xeon).", "r²SCAN relaxation in our DFT code, 127 runs (165 atoms): 363 to 1,879 s each on 16 vCPUs (AMD EPYC, Intel Xeon).", "HSE06 single point in our DFT code, 4 runs (165 atoms): 775 to 1,304 s each on 16 vCPUs (AMD EPYC, Intel Xeon)."]}